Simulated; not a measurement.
{"formula": "Mn2RhS6", "space_group": "C2/m", "property": "magnetocrystalline anisotropy and orbital moments", "method": {"name": "r²SCAN with spin–orbit coupling, in the projected form, by second variation, summed by tetrahedra", "program": "dft", "known_error": "On 20 ferromagnetic metals in our tests, given their measured structures and orders, it had the measured easy direction for 16 and the anisotropy constant within a factor of two for 10, but another order can reverse its sign. r²SCAN has no unique form for spins that can tilt. On 60 random magnets with small cells, in the DFT code but with smearing, older PAW data and coarser k-meshes, the spin–orbit part in its multicollinear form, which we trust less, differed from the projected form's by a median of 21%, and had the other sign for 6. In the projected form, second variation came within 10% of self-consistent runs for 56 of the 58 of those that had both."}, "notes": ["The anisotropy field is 2K/M, the magnetic hardness is √(K/μ₀M²), and the bound on the energy product is for a coercivity as large as that field.", "The anisotropy is for 0 K, and includes the dipolar energy. We haven't tested the orbital moments against measurements.", "An element's sites are numbered as they come in the structure.", "The remaining notes are on the crystal's structure and ground state.", "Without a U, r²SCAN+rVV10 can turn an insulating sulfide or selenide with moments into a metal, as r²SCAN did GaV₄S₈ in our tests, though most such metals had no gap in HSE06 either.", "r²SCAN+rVV10 can give a metal moments that are too large, or that the real one lacks, and can choose the wrong order."], "caution": "Some of these results are doubtful; see the notes after them.", "values": {"anisotropy_constant_MJ_per_m3": 0.21, "anisotropy_energy_meV_per_magnetic_atom": 0.11, "easy_axis": "[0.56 0 1]", "hard_axis": "b", "direction_is_clear_of_the_k_point_error": true, "anisotropy_field_T": 1.4, "magnetic_hardness_parameter": 1.37, "bound_on_the_energy_product_kJ_per_m3": 28, "spin_magnetisation_T": 0.38, "orbital_moments_μB": {"spins along [0.56 0 1]": {"Mn": 0.004, "Rh": 0.01, "S1": 0.001, "S2": 0.0, "S3": 0.008}, "spins along [−0.31 0 1]": {"Mn": 0.001, "Rh": 0.009, "S1": 0.005, "S2": 0.004, "S3": 0.009}}}, "structure": {"cell": {"a": 14.795, "b": 3.394, "c": 6.707, "beta": 104.22}, "sites": [["Mn", "4i", 0.3335, 0, 0.6681], ["Rh", "2a", 0, 0, 0], ["S", "4i", 0.1652, 0, 0.0924], ["S", "4i", 0.1692, 0, 0.5733], ["S", "4i", 0.4947, 0, 0.7529]], "relaxed_in": "r²SCAN+rVV10", "starting_structure": "a calculated one from the Alexandria database"}, "ground_state": {"method": "r²SCAN+rVV10", "program": "dft", "energy_above_hull_meV_per_atom": 78, "magnetic_order": "ferromagnetic"}, "notes_on_the_results": {"notes": ["Spin–orbit coupling is added to the collinear state by second variation. In r²SCAN the spin moments within atomic spheres are Mn 2.97, Rh −0.09, S1 −0.11, S2 −0.14, S3 −0.12 μB.", "The easiest direction is [0.56 0 1]. Spins along [−0.31 0 1] cost 0.108 meV per magnetic atom more, and along b, the hardest, 0.346. The barrier between the first two is K = 0.211 MJ/m³, to within about 0.087 from the k-points and how they are summed.", "In meV per magnetic atom, the energy along [−0.31 0 1] less that along [0.56 0 1] is made of −0.002 from spin–orbit coupling in second variation with smearing, +0.088 from removing the smearing and +0.022 from the dipolar fields between the atoms (without a sample's shape). Half the change in each element's spin–orbit energy is Mn +0.052, Rh −0.108, S +0.037. That splits what two elements cause together equally between them, and would add up to the first part if second order were exact. The shares leave out what removing the smearing adds, so they are at best a rough guide to which element causes the anisotropy.", "Orbital moments are means over a site's atoms, projected on orthogonalised (Löwdin) atomic orbitals, in second variation, and positive where parallel to the atom's spin.", "The elements' parts nearly cancel, so second variation may be far off a self-consistent result.", "The dipolar part is summed over the spin density of the run without spin–orbit coupling. It leaves out each atom's field on itself, taking an atom to be all the points that lie nearest to it. With touching spheres as the atoms, it would be +0.021 meV per magnetic atom, in place of +0.022.", "In its projected form, r²SCAN sees the spin density only along the direction that is being tested, so a tilt of the spins away from that direction has no exchange field.", "The finest k-mesh has 2,160 points. The directions' energies are summed on it by tetrahedra, which have no smearing but converge more slowly with the k-mesh. The density, the spin and orbital moments and the elements' shares have a Gaussian smearing of 0.1 eV. The PAW data and the cutoff, of 528 eV, are the defaults of the DFT code."]}, "run_times": {"this_property": ["r²SCAN single point (9 atoms, 270 k-points, spin-polarised): 39 s on 4 vCPUs (Intel Xeon).", "NumPy and SciPy, dipolar sum over the spin density: 8 s on 4 vCPUs (Intel Xeon).", "r²SCAN single point with force-theorem magnetic anisotropy, continued from the converged state (9 atoms, 270 k-points, 2,160-point k-mesh for the non-self-consistent bands, spin-polarised): 5.9 min on 4 vCPUs (Intel Xeon).", "Together these used 27 vCPU-minutes."]}}